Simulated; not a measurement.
{"formula": "Ba4Cu3Ge20", "space_group": "Pm-3n", "property": "relaxed structure and ground state", "method": {"name": "PBEsol", "program": "dft", "in_general": "The crystal is relaxed with density functional theory in a plane-wave PAW code, using PBEsol, a GGA functional, with spin. DFT starts from a learned potential's guess (PET-MAD or PET-OMat) where that lies near the starting structure, and from the starting structure too where the guess goes far. A few collinear magnetic orders are tried wherever a moment survives, and the relaxation keeps the starting symmetry unless such an order lowers it. All this is at 0 K, for perfectly ordered crystals, without zero-point energy, spin–orbit coupling, a Hubbard U or long-range dispersion forces."}, "structure": {"cell": {"a": 10.618}, "sites": [["Ba", "2a", 0, 0, 0], ["Ba", "6c", 0.25, 0, 0.5], ["Cu", "6d", 0.25, 0.5, 0], ["Ge", "16i", 0.183, 0.183, 0.183], ["Ge", "24k", 0, 0.1195, 0.3178]], "relaxed_in": "PBEsol", "starting_structure": "a measured one from the Crystallography Open Database", "before_relaxation": {"space_group": "Pm-3n", "cell": {"a": 10.676}, "sites": [["Ba", "2a", 0, 0, 0], ["Ba", "6c", 0.25, 0, 0.5], ["Cu", "6d", 0.25, 0.5, 0], ["Ge", "16i", 0.1832, 0.1832, 0.1832], ["Ge", "24k", 0, 0.1194, 0.3148]]}}, "values": {"volume_Å3_per_atom": 22.17, "density_g_per_cm3": 6.08, "formation_energy_eV_per_atom": -0.32, "band_gap_eV": 0.0, "magnetic_order": "none"}, "measured": ["Measured at an unlisted temperature: a = 10.676 Å (Johnsen et al., Chemistry of Materials 18, 4633, 2006; COD 4002394). The relaxed volume is 1.6% smaller. In the measured cell, the relaxed fractional coordinates put every atom within 0.04 Å of its measured place."], "notes_on_the_results": {"notes": ["Relaxed Ba₄Cu₃Ge₂₀: space group Pm-3n, 54 atoms in the primitive cell, 22.17 Å³ per atom, 6.08 g/cm³", "Neighbours: Ba1 has 20 Ge (8 at 3.37 and 12 at 3.61 Å). Ba2 has 20 Ge (8 at 3.52, 8 at 3.95 and 4 at 4.10 Å) and 4 Cu at 3.75 Å. Cu has 4 Ge at 2.38 Å and 4 Ba at 3.75 Å. Ge1 has 4 Ge (1 at 2.46 and 3 at 2.51 Å), 4 Ba (1 at 3.37 and 3 at 3.95 Å) and 3 Cu at 3.95 Å [6 more Ge at 3.89 to 3.97 Å]. Ge2 has 1 Cu at 2.38 Å, 3 Ge (2 at 2.51 and 1 at 2.54 Å) and 4 Ba (2 at 3.52, 1 at 3.61 and 1 at 4.10 Å) [7 more Ge at 3.87 to 4.02 Å].", "Formation energy: −0.320 eV per atom, from bcc Ba (space group Im-3m), fcc Cu (space group Fm-3m) and Ge (space group Fd-3m).", "Magnetism: no moments survive from a start with parallel spins.", "Band gap (PBEsol): none, so it is a metal. The density of states at the Fermi level, averaged over about 0.1 eV, is 0.30 per eV per atom."]}, "run_times": {"this_calculation": ["The learned potential PET-MAD, first guess at the structure, which DFT may not use (54 atoms): 14 s on 4 vCPUs (AMD EPYC).", "PBEsol single point, 3 runs (54 atoms): from 18 s (3×3×3 k-mesh, spin-polarised) to 37 s (5×5×5 k-mesh) on 16 vCPUs (Intel Xeon), summing to 81 s.", "PBEsol single point (54 atoms, 32 k-points, light settings): 63 s on 4 vCPUs (AMD EPYC).", "PBEsol relaxation (54 atoms, 32 k-points, 4 steps): 28 s on 16 vCPUs (Intel Xeon).", "PBEsol single point with band energies (54 atoms, 54 k-points, bands at 19 k-points): 1.8 min on 16 vCPUs (Intel Xeon).", "Together these used 64 vCPU-minutes."]}}